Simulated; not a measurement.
{"compound": "Rh(C12H15Si)(cod)", "formula": "C20H27RhSi", "g_per_mol": 398.4, "ligands_with_charges_guessed_from_their_bond_lengths": {"C12H15Si": "C[Si](C)(C)[c-]1ccc2ccccc21, bound by 5 C in the start", "cod": "C1CC=CCCC=C1, bound by 4 C in the start"}, "crystal": "This packing is hypothetical. The start is the measured structure of Co(C12H15Si)(cod) (at 150 K, Fernando Hung-Low and Christopher A. Bradley, 2013, doi:10.1021/ic302320w; COD 4333988), with its Co replaced by Rh. A real crystal of the compound, if there is one, may pack or join in another way, which would probably make it less volatile. As it's used here, it's in Pbca and is made of molecules, with 8 C20H27RhSi in a primitive cell.", "method": "Plane-wave PAW DFT in VASP 6.6.1, at 520 eV, without spin–orbit coupling. rev-vdW-DF2 relaxed the crystal, with its cell and in its starting symmetry unless a mode at Γ proved clearly unstable, and the free molecule. r²SCAN-D4, r²SCAN+rVV10 and, in all but the dearest crystals, PBE0-D4 are single points on those structures. The compound is taken to stay this crystal and to evaporate whole: melting, other crystal forms, the loss of a ligand and decomposition weren't calculated, so a value doesn't show that it can be sublimed. Each molecule is in a cube that keeps it over 9 Å from its images, with a dipole correction. The crystal's k-mesh is 3×1×1 for its energies, in a primitive cell of 6.6×17.4×30.9 Å, and repeats over at least 10.5 Å for its relaxation. PBE0's exact exchange is cut off at 7 Å in both phases. No larger or smaller molecule was tried in the vapour. Its vibrations weren't calculated, so it has no vapour pressure, and the crystal's stability is untested.", "known_errors": ["In a check against measurements, rev-vdW-DF2 met our marks for enthalpies and temperatures, but missed our mark for changes between like compounds. They're mostly halides, carbonyls, cyclopentadienyls and β-diketonates, with no amide or alkoxide. Some vibrations, single points and gases' shapes were redone after its first scores.", "On 69 measured crystals the enthalpy's mean error was 13% in rev-vdW-DF2, 13% in r²SCAN-D4, 19% in r²SCAN+rVV10 and 11% in PBE0-D4, with biases of +8%, +3%, +17% and +3%. Part of that is the measurements', as two of one compound differ by 13% on average, in the 39 that have several. In rev-vdW-DF2 the change between 92 like pairs was off by 14 kJ/mol (81% of its mean size), with the right sign in 40 of the 53 changes of 10 kJ/mol or more.", "On 29, the kelvins at which a measured pressure is reached were off by 8%, 12%, 8% and 12%, in that order of methods, and the pressures by a mean 1.0, 1.6, 1.0 and 1.7 powers of ten. For the 16 metal-organics, hypothetical packings included, log10 of the calculated pressure over the measured one averaged +1.2, +1.9, +0.1 and +2.4, and 9 M(acac)3's entropies of sublimation were 12 to 20% too high, which r²SCAN+rVV10's high enthalpies offset.", "Hypothetical packings were off by 24% in 25 enthalpies and 15% in 6 temperatures, in rev-vdW-DF2. The worst temperature, ZrBr4's, was off by -44%.", "A second DFT program, our DFT code, repeated 44 early crystals' static energies on the same structures. It differed by a mean 1.5% in r²SCAN+rVV10, but was always lower in rev-vdW-DF2: by 4 to 7% for compounds with carbon, and by up to 18% for halides.", "In small crystals, 680 eV (six tested) or finer grids (five) moved the static energies by 0.6% at most. Another 3 Å on the least vacuum and the mesh's least repeat (eleven) moved them by up to 0.3%, or 2% in SbI3. A larger cell for the vibrations moved six crystals' entropies by up to 1.6%, and their lowest optical modes by up to 7%, but in 39 whose first cell had forces of over 0.04 eV/Å it moved the entropy by up to 6%, and in 17 of those a low mode by 10 to 58%. ", "For a random 30 early molecules of over 35 atoms, a longer search of the gas's shapes, from another seed, gained at most 0.6 kJ/mol (0.3% of the static energy). "], "spin": {"net_unpaired_electrons": "0", "about": "No other spin of the crystal's own molecule was calculated."}, "sublimation": [{"change": "Rh(C12H15Si)(cod), crystal → Rh(C12H15Si)(cod), gas", "static_energy_kJ_per_mol": {"rev-vdW-DF2": 127.0, "r²SCAN-D4": 115.5, "r²SCAN+rVV10": 130.4, "PBE0-D4": 113.9, "range": "16.5 kJ/mol, 14% of their mean size"}, "enthalpy_at_298_K_kJ_per_mol_guessed_as_2RT_less": {"rev-vdW-DF2": 122.1, "r²SCAN-D4": 110.6, "r²SCAN+rVV10": 125.5, "PBE0-D4": 108.9, "range": "16.6 kJ/mol, 14% of their mean size"}}], "parts_of_the_first_static_energy_kJ_per_mol": {"parting_the_rigid_molecules_in_rev-vdW-DF2": 128.3, "their_relaxing_in_the_gas_in_rev-vdW-DF2": -1.3, "the_D4_term_of_r²SCAN-D4": 84.3, "the_D4_term_of_PBE0-D4": 135.2}, "in_rev-vdW-DF2": {"mean_bonds_Å": {"relaxed_crystal": {"Rh–C": 2.218}, "gas": {"Rh–C": 2.218}}, "crystal": {"density_g_per_cm3": 1.499, "short_contacts_between_molecules_Å": {"H···H": 2.16, "C···H": 2.75, "C···C": 3.38}, "space_group": "Pbca", "hall_symbol": "-P 2ac 2ab", "cell_Å_and_degrees": [6.579, 17.365, 30.901, 90.0, 90.0, 90.0], "fractional_sites": "Rh 0.4835 0.6395 0.1038; Si 0.6240 0.8268 0.1531; C 0.1913 0.5603 0.2144; C 0.1349 0.6387 0.2165; C 0.3697 0.5376 0.1942; C 0.2558 0.6956 0.1981; C 0.1051 0.6334 0.0447; C 0.5261 0.6909 0.0110; C 0.1467 0.5505 0.0599; C 0.5290 0.6027 0.0070; C 0.7148 0.8615 0.2076; C 0.8165 0.8525 0.1105; C 0.3769 0.8759 0.1398; C 0.2386 0.6912 0.0687; C 0.4278 0.7183 0.0525; C 0.3649 0.5388 0.0742; C 0.5398 0.5635 0.0510; C 0.6887 0.5897 0.1529; C 0.7564 0.6661 0.1441; C 0.4973 0.5944 0.1761; C 0.4402 0.6746 0.1778; C 0.5975 0.7196 0.1556; H 0.0918 0.5172 0.2291; H 0.9927 0.6545 0.2325; H 0.4126 0.4768 0.1926; H 0.2093 0.7560 0.1999; H 0.1293 0.6388 0.0094; H 0.9437 0.6474 0.0504; H 0.6837 0.7124 0.0107; H 0.4521 0.7173 0.9824; H 0.0485 0.5382 0.0881; H 0.1028 0.5080 0.0346; H 0.3942 0.5820 0.9892; H 0.6608 0.5852 0.9872; H 0.6051 0.8458 0.2332; H 0.7342 0.9247 0.2085; H 0.8615 0.8346 0.2160; H 0.9669 0.8277 0.1177; H 0.8356 0.9156 0.1085; H 0.7701 0.8318 0.0783; H 0.3207 0.8601 0.1074; H 0.3976 0.9389 0.1405; H 0.2567 0.8621 0.1634; H 0.1574 0.7300 0.0907; H 0.4738 0.7766 0.0623; H 0.3858 0.4903 0.0965; H 0.6816 0.5322 0.0575; H 0.7768 0.5372 0.1478; H 0.9039 0.6811 0.1305"}, "gas": {"Rh(C12H15Si)(cod)": {"search": "The learned potential OrbMol-v2 relaxed 16 shaken starts, with any groups turned, and no other isomer tried. DFT relaxed the shape that it has in the crystal's start, and the potential's lowest. They ended within 0.3 kJ/mol. One ring was then turned halfway to its next atom and it was relaxed again, which gained under 0.3 kJ/mol, if anything.", "ligand_atoms_at_bonding_distance": "Rh has 9 C", "dipole_D": 0.87, "structure_Å": "Rh -0.711 -0.040 -0.214; Si 2.686 -1.521 0.009; C -0.245 2.163 3.303; C 1.065 2.269 2.788; C -1.052 1.080 2.987; C 1.589 1.297 1.947; C -1.110 2.373 -2.090; C -1.087 -0.560 -3.162; C -2.267 2.398 -1.074; C -2.525 -0.275 -2.688; C 3.833 -2.086 1.393; C 2.357 -2.958 -1.160; C 3.525 -0.112 -0.920; C -0.057 1.338 -1.712; C -0.041 0.014 -2.228; C -2.522 1.039 -0.454; C -2.612 -0.186 -1.169; C -1.107 -1.164 1.638; C -0.093 -1.857 0.911; C -0.533 0.064 2.159; C 0.804 0.169 1.626; C 1.059 -1.000 0.778; H -0.625 2.947 3.960; H 1.675 3.134 3.056; H -2.068 1.004 3.384; H 2.601 1.400 1.550; H -1.485 2.170 -3.107; H -0.641 3.369 -2.136; H -0.932 -1.651 -3.201; H -0.933 -0.190 -4.197; H -2.004 3.086 -0.253; H -3.192 2.805 -1.533; H -2.905 0.657 -3.134; H -3.193 -1.075 -3.044; H 4.010 -1.273 2.116; H 4.811 -2.405 0.998; H 3.397 -2.933 1.945; H 1.938 -3.823 -0.620; H 3.293 -3.289 -1.638; H 1.648 -2.686 -1.958; H 2.886 0.321 -1.704; H 4.443 -0.485 -1.404; H 3.822 0.704 -0.243; H 0.905 1.749 -1.381; H 0.934 -0.479 -2.305; H -3.026 1.079 0.520; H -3.176 -0.994 -0.688; H -2.093 -1.553 1.890; H -0.192 -2.856 0.488"}}}, "run_times": ["r²SCAN single point on a molecule, to choose its spin, in VASP (49 atoms): 106 s on 16 vCPUs (Intel Xeon).", "rev-vdW-DF2 relaxation of a crystal and its cell in VASP (392 atoms): 9,941 s on 32 vCPUs (AMD EPYC).", "single points on a crystal, up to r²SCAN+rVV10, in VASP (392 atoms): 4,586 s on 32 vCPUs (AMD EPYC).", "single points on a crystal, up to PBE0, in VASP (392 atoms): 43,561 s on 32 vCPUs (AMD EPYC).", "rev-vdW-DF2 single point on a molecule in its crystal's shape, in VASP (49 atoms): 178 s on 16 vCPUs (AMD EPYC).", "a search of a molecule's shapes, with the learned potential OrbMol-v2 (49 atoms): 148 s on 8 vCPUs (AMD EPYC).", "rev-vdW-DF2 relaxation of a molecule in VASP, 3 runs (49 atoms): 1,640 to 1,917 s each on 16 vCPUs (AMD EPYC).", "single points on a molecule, up to r²SCAN+rVV10, in VASP (49 atoms): 506 s on 16 vCPUs (AMD EPYC).", "single points on a molecule, up to PBE0, in VASP (49 atoms): 531 s on 16 vCPUs (Intel Xeon)."]}